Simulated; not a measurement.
{"formula": "Na2PdIn2O6", "space_group": "C2/m", "property": "refractive index and optical absorption", "method": {"name": "r²SCAN by independent particles, moved to HSE06's gap, without excitons, local fields, phonons or spin–orbit coupling", "program": "dft", "known_error": "In our tests on 54 crystals with direct gaps over 1.2 eV, it missed the refractive index measured below the gap by 3% on average, while Abbe numbers were about a quarter too high, and absorption near the edge was often only half the measured."}, "notes": ["If this gap lies between the filled and the empty d levels of Pd, excitations within that shell can absorb light far below it.", "The onsets share the error of HSE06's gap. We have no test on such crystals, and in our tests on nine compounds of Pd, Pt or Ir without moments, none an oxide, fluoride or chloride, HSE06 missed the measured gap by 0.3 eV on average, either way.", "Coordinates of k are in the reciprocal axes of the conventional cell.", "The remaining notes are on the crystal's structure and ground state.", "The gap of an oxide of Zn, Cd, In or tetravalent Sn in r²SCAN is often half the real one."], "values": {"refractive_index_at_long_wavelengths": 2.07, "electronic_permittivity": 4.27, "refractive_index_at_589_nm": 2.15, "refractive_index_at_589_nm_by_polarisation": {"nearly perpendicular to the ab plane": 1.98, "at 3° from a": 2.21, "along b": 2.26}, "birefringence_at_long_wavelengths": 0.236, "birefringence_at_589_nm": 0.281, "abbe_number": 16, "onset_of_direct_absorption_at_1_per_μm_eV": 3.81, "onset_above_band_gap_eV": 0.23, "onset_of_direct_absorption_at_10_per_μm_eV": 4.06, "direct_absorption_at_589_nm_per_μm": 0, "efficiency_of_an_ideal_solar_cell_0.5_μm_thick_by_direct_absorption_percent": 0.3}, "structure": {"cell": {"a": 5.533, "b": 9.465, "c": 5.74, "beta": 107.21}, "sites": [["Na", "4g", 0, 0.1599, 0], ["Pd", "2c", 0, 0, 0.5], ["In", "4h", 0, 0.336, 0.5], ["O", "4i", 0.2448, 0, 0.3012], ["O", "8j", 0.214, 0.1587, 0.6989]], "relaxed_in": "r²SCAN", "starting_structure": "a calculated one from the Alexandria database"}, "ground_state": {"method": "r²SCAN", "program": "dft", "energy_above_hull_meV_per_atom": 31, "magnetic_order": "none"}, "notes_on_the_results": {"notes": ["Every transition is moved up by 1.33 eV, which makes the least direct gap 3.66 eV, as in HSE06. The band gap in HSE06 is 3.58 eV, and without phonons nothing is absorbed between the two.", "The transition across r²SCAN's least direct gap, at the zone-boundary point k = (0, 1, 0.5), is forbidden or nearly so: its Kane energy 2|p|²/m is under 0.01 eV. The first transition at that point whose mean Kane energy is 1 eV or more lies 1.55 eV higher.", "Some polarisation reaches 1 per μm at 3.78 eV, and at 3.89 eV all of them do, a spread of 0.11 eV. The first polarisation lies along b and the last at 7° from a, 90° apart.", "Up to 11 eV, the mean ε₂, smoothed by 0.1 eV, has peaks of 6.9 at 5.1 eV, 7.3 at 6.1 eV and 2.6 at 10.0 eV."]}, "run_times": {"this_property": ["HSE06 single point (11 atoms, 64 k-points): 14 s on 16 vCPUs (Intel Xeon).", "r²SCAN single point with independent-particle optics (11 atoms, 5×5×5 k-mesh, 87 bands, k·p interpolation between the k-points): 31 s on 4 vCPUs (AMD EPYC).", "r²SCAN single point with independent-particle optics (11 atoms, 5×5×5 k-mesh, 1 k-point for the optics, 21 empty bands): 7 s on 4 vCPUs (AMD EPYC).", "Together these used 6.3 vCPU-minutes."]}}